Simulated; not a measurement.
{"formula": "LaTiSbO6", "space_group": "P312", "property": "Raman spectrum", "method": {"name": "harmonic modes at Γ, from force constants, Born charges and Raman tensors by perturbation theory in r²SCAN, with Placzek's formula for a powder's areas at 532 nm and 300 K, off resonance", "program": "The DFT code, with our own scripts for the modes, their symmetries and their areas", "known_error": "In our tests on 40 insulators, half of 110 measured Raman lines were met within 1.4%, and nine in ten within 7%; the line of largest area was the one that is measured strongest in 8 of 10 crystals (whose spectra we took from memory), and no efficiency was set against a measured one."}, "notes": ["Strongest means of largest area. Widths aren't calculated, and a narrow line may stand taller.", "Only a few kinds of bond are examined in naming a mode's motion, so it may also stretch others.", "Stability away from Γ wasn't calculated.", "The values leave out spin–orbit coupling.", "The remaining notes are on the crystal's structure and ground state.", "In a wide-gap oxide of Ti, V, Nb, Ta, Mo or W, the gap in r²SCAN is typically 0 to 15% below the measured edge of absorption, by our tests."], "caution": "The crystal's structure or ground state is in some doubt; see the notes after the results.", "structure": {"cell": {"a": 5.225, "c": 5.187}, "sites": [["La", "1a", 0, 0, 0], ["Ti", "1d", "1/3", "2/3", 0.5], ["Sb", "1f", "2/3", "1/3", 0.5], ["O", "6l", 0.0019, 0.3754, 0.289]], "relaxed_in": "r²SCAN", "starting_structure": "a calculated one from the Materials Project"}, "values": {"lines_allowed_by_symmetry": 11, "strongest_line_cm-1": 680, "strongest_line_percent_of_area": 40, "strongest_line_efficiency_1e-9_per_cm_per_sr": 300, "total_efficiency_1e-9_per_cm_per_sr": 760, "lines": [{"frequency_cm-1": 121, "symmetry": "E", "area_percent_of_strongest": "<1", "kinetic_energy_and_motion": "La 65%, O 16%"}, {"frequency_cm-1": 220, "symmetry": "E", "area_percent_of_strongest": 20, "kinetic_energy_and_motion": "O 96%"}, {"frequency_cm-1": 293, "symmetry": "E", "area_percent_of_strongest": 16, "kinetic_energy_and_motion": "O 75%, Sb 16%"}, {"frequency_cm-1": 325, "symmetry": "A1", "area_percent_of_strongest": 3, "kinetic_energy_and_motion": "O 100%"}, {"frequency_cm-1": 352, "symmetry": "E", "area_percent_of_strongest": 14, "kinetic_energy_and_motion": "Ti 63%, Sb 19%, O 17%"}, {"frequency_cm-1": 405, "symmetry": "E", "area_percent_of_strongest": 6, "kinetic_energy_and_motion": "O 88%; stretches Ti–O"}, {"frequency_cm-1": 474, "symmetry": "E", "area_percent_of_strongest": 38, "kinetic_energy_and_motion": "O 95%; stretches Ti–O"}, {"frequency_cm-1": 512, "symmetry": "E", "area_percent_of_strongest": 10, "kinetic_energy_and_motion": "O 94%; stretches Sb–O"}, {"frequency_cm-1": 634, "symmetry": "E", "area_percent_of_strongest": 44, "kinetic_energy_and_motion": "O 94%; stretches Sb–O"}, {"frequency_cm-1": 658, "symmetry": "A1", "area_percent_of_strongest": 1, "kinetic_energy_and_motion": "O 100%; stretches Ti–O"}, {"frequency_cm-1": 680, "symmetry": "A1", "area_percent_of_strongest": 100, "kinetic_energy_and_motion": "O 100%; stretches Sb–O"}], "optical_modes_by_where_symmetry_allows_them": {"Raman": "3A1", "infrared": "5A2", "Raman and infrared": "8E"}, "mean_electronic_permittivity": 4.24}, "ground_state": {"method": "r²SCAN", "program": "dft", "energy_above_hull_meV_per_atom": 8, "magnetic_order": "none"}, "notes_on_the_results": {"notes": ["In the vibration at 680 cm⁻¹, with the largest move of an atom taken as 0.1 Å, the first-order changes of length include +0.03 Å for Ti–O (1.97 Å long), +0.09 Å for Sb–O (1.98 Å long) and −0.09 Å for La–O (2.46 Å long).", "Polar modes are given at their transverse frequencies, with only the Raman area that is scattered within about 15 cm⁻¹ of those. Their longitudinal and oblique waves scatter at other frequencies, up to 714 cm⁻¹, and are left out of the lines, the total and the shares.", "The remaining notes are on the crystal's structure and ground state.", "The crystal lies 8 meV per atom above another structure of this formula, one built by analogy with a form of LaTiTaO₆, in space group Pna2_1."]}, "run_times": {"this_property": ["r²SCAN DFPT Γ-point phonons, permittivity and Born charges with their ground state (9 atoms, 81 k-points, further k-points of its own for the field's response): 20 s on 16 vCPUs (AMD EPYC).", "r²SCAN DFPT Raman tensors and χ⁽²⁾ with their ground state (9 atoms, 3×3×3 k-mesh, 5×5×5 k-mesh for the density and further k-points of its own for the field's response): 36 s on 16 vCPUs (AMD EPYC).", "Together these used 15 vCPU-minutes."]}}